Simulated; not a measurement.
{"formula": "CuIBr5", "space_group": "P-1", "property": "electric field gradients and quadrupole couplings", "method": {"name": "r²SCAN+rVV10", "program": "dft", "known_error": "In our tests on 74 crystals, none a known magnet or with a U, 83 quadrupole couplings lay typically 10% from the measured ones, but small ones can be far off, and in four salts with nearly degenerate d orbitals Fe's Mössbauer splittings were mostly 1.6 to 3 times too large."}, "notes": ["The gradients are for atoms at rest. Vzz is the tensor's principal value of largest size. A coupling is the size of eQVzz/h, for the isotope's tabulated quadrupole moment Q (Stone, IAEA, INDC(NDS)-0833, 2021). A site's number counts its element's sites in the structure's order.", "Spin–orbit coupling is left out, which can move the gradients at and beside I. In our tests it moved some heavy elements' by next to nothing, and Bi's in Bi₂Se₃ by over half.", "The gradients are those of the magnetic state, whose order, uneven filling of the orbitals or slight distortion can give a site a gradient or an asymmetry that the structure's symmetry forbids. Where it makes a site's atoms differ, the largest is given. An NQR line leaves out the hyperfine field of that order, which would split it.", "The remaining notes are on the crystal's structure and ground state.", "Without a U, the gap in r²SCAN+rVV10 of a compound with moments on an open d shell can be several times too narrow.", "r²SCAN+rVV10 can choose the wrong magnetic order, or give one to a crystal that really has none."], "values": {"sites": {"Cu1": {"Vzz_1e21_V_per_m2": -8.19, "asymmetry": 0.18, "Vzz_axis": "at 87° to its shortest bond (to Br)", "isotope": "63Cu", "quadrupole_coupling_size_MHz": 43.5, "highest_NQR_line_MHz": 21.9}, "Cu2": {"Vzz_1e21_V_per_m2": -7.92, "asymmetry": 0.19, "Vzz_axis": "at 87° to its shortest bond (to Br)", "isotope": "63Cu", "quadrupole_coupling_size_MHz": 42.1, "highest_NQR_line_MHz": 21.2}, "I": {"Vzz_1e21_V_per_m2": -151, "asymmetry": 0.02, "isotope": "127I", "quadrupole_coupling_size_MHz": 2519, "highest_NQR_line_MHz": 756}, "Br1": {"Vzz_1e21_V_per_m2": 44.5, "asymmetry": 0.43, "isotope": "79Br", "quadrupole_coupling_size_MHz": 332, "highest_NQR_line_MHz": 171}, "Br2": {"Vzz_1e21_V_per_m2": 65.5, "asymmetry": 0.12, "isotope": "79Br", "quadrupole_coupling_size_MHz": 489, "highest_NQR_line_MHz": 245}, "Br3": {"Vzz_1e21_V_per_m2": 65.4, "asymmetry": 0.12, "isotope": "79Br", "quadrupole_coupling_size_MHz": 488, "highest_NQR_line_MHz": 245}, "Br4": {"Vzz_1e21_V_per_m2": -37.4, "asymmetry": 0.74, "isotope": "79Br", "quadrupole_coupling_size_MHz": 279, "highest_NQR_line_MHz": 152}, "Br5": {"Vzz_1e21_V_per_m2": -38.3, "asymmetry": 0.69, "isotope": "79Br", "quadrupole_coupling_size_MHz": 286, "highest_NQR_line_MHz": 154}}}, "structure": {"cell": {"a": 7.907, "b": 8.546, "c": 8.492, "alpha": 115.28, "beta": 88.3, "gamma": 110.5}, "sites": [["Cu", "1a", 0, 0, 0], ["Cu", "1g", 0, 0.5, 0.5], ["I", "2i", 0.2569, 0.1383, 0.4865], ["Br", "2i", 0.0162, 0.6956, 0.8147], ["Br", "2i", 0.2258, 0.7932, 0.391], ["Br", "2i", 0.234, 0.2069, 0.8164], ["Br", "2i", 0.291, 0.5049, 0.578], ["Br", "2i", 0.3006, 0.0845, 0.1422]], "relaxed_in": "r²SCAN+rVV10", "starting_structure": "a calculated one from the Alexandria database"}, "ground_state": {"method": "r²SCAN+rVV10", "program": "dft", "energy_above_hull_meV_per_atom": 70, "magnetic_order": "ferrimagnetic"}, "notes_on_the_results": {"notes": ["By Löwdin's projections, Cu1's d orbitals hold 9.53 electrons, and dxy + dx²−y² − (dxz + dyz)/2 − dz² is −0.38, with z along the axis of Vzz; Cu2's d orbitals hold 9.53 electrons, and dxy + dx²−y² − (dxz + dyz)/2 − dz² is −0.38, with z along the axis of Vzz. These counts move charge from anions to cations, so they compare only between sites with like neighbours, and to about 0.03 electron. A positive imbalance makes Vzz more positive, but uneven p orbitals, which aren't counted, often outweigh it.", "The remaining notes are on the crystal's structure and ground state.", "Its opposed Cu moments are equal, as in an antiferromagnet, and it counts as ferrimagnetic only because no symmetry relates their sites."]}, "run_times": {"this_property": ["r²SCAN+rVV10 single point with electric field gradients (14 atoms, 96 k-points, spin-polarised): 1.7 min on 16 vCPUs (Intel Xeon).", "r²SCAN+rVV10 single point (14 atoms, 96 k-points, spin-polarised): 95 s on 16 vCPUs (Intel Xeon).", "Together these used 53 vCPU-minutes."]}}